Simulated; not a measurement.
{"formula": "CaNb4O11", "space_group": "P6_322", "property": "lattice thermal conductivity", "of": {"temperature_K": 600}, "method": {"name": "the phonons' Boltzmann equation with three-phonon, four-phonon and isotope scattering, and wave-like tunnelling between branches, on forces from r²SCAN", "program": "The DFT code, phono3py 4.13 and FourPhonon 1.3, with our own scripts for the force constants", "known_error": "In our tests near 300 K, some in PBEsol, crystals that were too anharmonic for this method or had imaginary modes came out at 0.3 to 4 times the measured value."}, "notes": ["The crystal is taken as perfectly ordered, and any mixing of its elements on one kind of site, as in a solid solution, would usually lower the conductivity, and greatly if their masses differ widely.", "An element's sites are numbered in the order in which the structure lists them.", "Wavevectors q are in the reciprocal axes of the conventional cell.", "The remaining notes are on the crystal's structure and ground state.", "In a wide-gap oxide of Ti, V, Nb, Ta, Mo or W, the gap in r²SCAN is typically 0 to 15% below the measured edge of absorption, by our tests."], "caution": "Some of these results are doubtful; see the notes after them.", "structure": {"cell": {"a": 6.235, "c": 12.281}, "sites": [["Ca", "2c", "1/3", "2/3", 0.25], ["Nb", "2d", "1/3", "2/3", 0.75], ["Nb", "6g", 0.6426, 0, 0], ["O", "4f", "1/3", "2/3", 0.0345], ["O", "6g", 0.2436, 0, 0], ["O", "12i", 0.0546, 0.4368, 0.6553]], "relaxed_in": "r²SCAN", "starting_structure": "a guess, made by putting other elements into another crystal's structure, and relaxing or resizing it with learned potentials"}, "values": {"conductivity_W_per_m_K": null}, "ground_state": {"method": "r²SCAN", "program": "dft", "energy_above_hull_meV_per_atom": 2, "magnetic_order": "none"}, "notes_on_the_results": {"notes": ["The conductivity isn't settled, since at 600 K the calculated widths of its phonons are on average 13.6% of their frequencies, and we trust this perturbation theory only up to 8%. The fitted force constants give no imaginary phonon.", "The solution itself came to 1.68 W/(m K), as a mean over directions. That and the figures below may be far off, and count as no values. In our tests, crystals that were too anharmonic mostly came out at 0.4 to 0.9 times their measured conductivities, but CuI at 4 times. The force constants were fitted to the forces in 46 randomly displaced supercells, with Born charges found by perturbation theory with r²SCAN.", "By direction, the solution came to 1.52 W/(m K) in the plane of a and b, and 2.00 along c.", "The heat capacity is 2.96 MJ/(m³ K). In displacements as large as classical thermal motion's, the cubic forces are 18% of the harmonic ones. The strongest bonds set that figure, which says little of a loosely held atom. Over all the modes, most of which carry little heat, the phonons' widths are on average 13.6% of their frequencies. Four-phonon collisions make 23% of the scattering of those that carry the heat.", "Half of the heat is carried by phonons below 75 cm⁻¹, and nine tenths below 406, in a spectrum that reaches 887. Half is carried by free paths of over 2.8 nm, in modes that hold 0.52% of the heat capacity. Half is carried by phonons that are faster than 3.1 km/s, and half by those that live longer than 0.88 ps. These medians follow whichever modes still carry the heat, so more scattering can raise them.", "By frequency, in steps of 100 cm⁻¹ from zero, the shares of the heat are 67, 11, 7, 4, 3 and 3%, with 4% above 600. By branch, counted from the lowest at each wavevector, the first 6 carry 14, 24, 9, 4, 13 and 3%, and the other 90 together 33%.", "These are the 8 modes with the largest shares of the heat on this mesh of 147 wavevectors, each with its number of equivalent wavevectors, its frequency, speed and lifetime, and their joint share: branch 2 at q = (1/7, 0, 0), ×6, 36 cm⁻¹, 3.8 km/s, 5.2 ps, 12.9%; branch 5 at q = (0, 0, 1/3), ×2, 76 cm⁻¹, 7.7 km/s, 2.1 ps, 8.8%; branch 3 at q = (1/7, 0, 0), ×6, 57 cm⁻¹, 5.4 km/s, 1.3 ps, 6.4%; branch 1 at q = (0, 0, 1/3), ×2, 34 cm⁻¹, 3.4 km/s, 6.0 ps, 4.8%; branch 2 at q = (0, 0, 1/3), ×2, 39 cm⁻¹, 4.1 km/s, 3.7 ps, 4.5%; branch 1 at q = (1/7, 0, 1/3), ×12, 42 cm⁻¹, 3.4 km/s, 0.92 ps, 3.4%; branch 2 at q = (1/7, 0, 1/3), ×12, 50 cm⁻¹, 3.1 km/s, 1.1 ps, 3.2%; branch 1 at q = (1/7, 0, 0), ×6, 24 cm⁻¹, 3.5 km/s, 1.0 ps, 2.0%. The modes nearest Γ also stand for the longer waves that the mesh misses, so their shares, and those of the lowest frequencies, depend on the mesh. The four-phonon rates are sampled at random, so the lifetime and share of a mode that is scattered mostly that way can be far off.", "It would be 10% higher without four-phonon scattering, the same with one isotope of each element, and the same by relaxation times, which treat every collision as resisting the flow. Tunnelling between modes gives 75% of it, or 1.3 W/(m K), which is left out of the shares of the heat above. Our own correction for the longest sound waves, which phono3py's mesh samples poorly, gives 5% of the conductivity. In grains of 100 nm, whose walls scatter every phonon, it is 1.65 W/(m K), or 98% as much. Of the heat in those grains, tunnelling aside, half is carried below 75 cm⁻¹ and nine tenths below 423, and the lowest three branches carry 45%. With the bulk crystal's tunnelling, the conductivity within such a grain is 1.50 W/(m K) along a, 1.50 along b and 1.95 along c. Tunnelling isn't calculated again for the mean values without four-phonon scattering, with one isotope of each element and in grains, but is held at 1.3 W/(m K).", "By the fitted force constants, the lowest optical mode at Γ is 76 cm⁻¹, moving the atoms mostly perpendicular to c, with 79% of its kinetic energy on Nb (75% on Nb2) and 20% on O; and the lowest mode of the waves that double the cell, at A, is 48 cm⁻¹, moving the atoms mostly perpendicular to c, with 66% of its kinetic energy on Nb (55% on Nb2 and 11% on Nb1) and 27% on O (14% on O3).", "At 600 K its phonons are strongly damped. Heat then also shifts their frequencies, which is left out, and can change the value by a third or more.", "A separate calculation of its harmonic spectrum, by frozen waves, found no imaginary mode at its own wavevectors."]}, "run_times": {"this_property": ["Drawing of randomly displaced supercells: 3 s on 4 vCPUs (Intel Xeon).", "r²SCAN single point, 44 runs: from 13 s (96 atoms, 4 k-points) to 53 s (160 atoms, 6 k-points) on 16 vCPUs, summing to 15 min.", "r²SCAN single point, 6 runs: from 25 s to 28 s (both of those: 96 atoms, 2 k-points) on 4 vCPUs (AMD EPYC), summing to 2.7 min.", "r²SCAN DFPT permittivity and Born charges with their ground state (32 atoms, 32 k-points, further k-points of its own for the field's response): 25 s on 16 vCPUs (AMD EPYC).", "phono3py and FourPhonon, phonon Boltzmann transport with three-phonon scattering and randomly sampled four-phonon processes, after a fit of force constants to given forces (32 atoms, 147 three-phonon q-points): 9.4 min on 16 vCPUs (AMD EPYC).", "Together these used 6.8 vCPU-hours."]}}